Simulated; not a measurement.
{"formula": "CuAgAu", "space_group": "C2/m", "property": "Bader charges", "method": {"name": "r²SCAN, with Bader's analysis of the density", "program": "our DFT code", "known_error": "In our tests on over 100 crystals, our DFT code's and VASP's mean charges of an element differed by 0.01 e in the median, and by about 0.3 e at most, in perchlorates, where our DFT code's match a calculation with all the electrons."}, "notes": ["A Bader charge is not an oxidation state: in a salt it's usually smaller, and in an alloy it also counts how the atoms share the space.", "Our own script averages the atoms' charges, and gives any maximum of the density on a bond between two like atoms of a non-metal or metalloid to those atoms.", "Electrons between the atoms, as in an electride, count as an atom's unless the density has a maximum there.", "The values leave out spin–orbit coupling."], "values": {"mean_charges_e": {"Cu": 0.25, "Ag": 0.11, "Au": -0.36}, "mean_basin_volumes_Å3": {"Cu": 11.6, "Ag": 15.9, "Au": 18.8}}, "structure": {"cell": {"a": 9.357, "b": 2.829, "c": 7.645, "beta": 113.81}, "sites": [["Cu", "4i", 0.1827, 0, 0.0831], ["Ag", "4i", 0.1642, 0, 0.5892], ["Au", "4i", 0.4975, 0, 0.7821]], "relaxed_in": "r²SCAN", "starting_structure": "a calculated one from the Alexandria database"}, "ground_state": {"method": "r²SCAN", "program": "our DFT code", "energy_above_hull_meV_per_atom": 30, "magnetic_order": "none"}, "run_times": {"this_property": ["Our DFT code, r²SCAN single point with Bader charges (6 atoms, 972 k-points): 46 s on 4 vCPUs (AMD EPYC)."]}}